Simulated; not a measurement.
{"formula": "HgZnTe2", "space_group": "I-42d", "property": "spin–orbit splittings at the band edges", "method": {"name": "r²SCAN with spin–orbit coupling", "program": "dft", "known_error": "In our tests on 11 semiconductors with no atom heavier than tellurium, r²SCAN's split-off energies were typically 5% under the measured ones (in Carrier and Wei, arXiv:cond-mat/0403409), while its gaps are usually too narrow, and its spin splittings have had only one test against measurement (Sakano et al., arXiv:1205.3005)."}, "notes": ["The bands, and so the gap, were made self-consistent with spin–orbit coupling, with no atom moved.", "The remaining notes are on the crystal's structure and ground state.", "The ground state's two gaps alone don't show whether spin–orbit coupling has inverted the bands.", "Without spin–orbit coupling, a narrow gap in r²SCAN+rVV10 of a compound of Sb, Te, Hg or Tl can be too wide as well as too narrow.", "With spin–orbit coupling a gap in r²SCAN+rVV10 is usually too narrow, unless the bands are inverted, so it needn't be nearer the real one than the gap without."], "caution": "Some of these results are doubtful; see the notes after them.", "structure": {"cell": {"a": 6.314, "c": 12.511}, "sites": [["Hg", "4a", 0, 0, 0], ["Zn", "4b", 0, 0, 0.5], ["Te", "8d", 0.2759, 0.25, 0.125]], "relaxed_in": "r²SCAN+rVV10", "starting_structure": "a calculated one from the Open Quantum Materials Database"}, "values": {"r²SCAN_gap_without_the_coupling_eV": 0.61, "r²SCAN_gap_with_the_coupling_eV": 0.37, "valence_top_at": "Γ", "conduction_bottom_at": "Γ", "valence_split_off_energy_eV": 0.81, "valence_spin_splitting_meV": 1, "valence_spin_splitting_coefficient_α_eV_Å": 0.16, "conduction_spin_splitting_meV": 0, "conduction_spin_splitting_coefficient_α_eV_Å": 0.12}, "ground_state": {"method": "r²SCAN+rVV10", "program": "dft", "energy_above_hull_meV_per_atom": 3, "magnetic_order": "none"}, "notes_on_the_results": {"notes": ["In so narrow a gap the coupling may have inverted the bands, which this calculation doesn't check.", "r²SCAN's gap with the coupling, 0.37 eV, is well under HSE06's with spin–orbit coupling, 0.75, which can make the spin splittings many times too large.", "Without the coupling, the valence edge at Γ has three levels within 26 meV. With it, the second pair of levels there lies 14 meV lower than the first, and the third 818 meV lower. That fits one threefold level which the crystal field has split, with a split-off energy of 811 meV, though the levels' orbitals weren't examined.", "Without the coupling, the conduction edge isn't a threefold level that lies clear of the other bands, so it gets no split-off energy.", "Spins at the valence edge: the band's two branches lie 1.2 meV apart. The edge lies 0.004 Å⁻¹ from Γ, where time reversal makes them meet, and under 1 meV higher than the band there. Near Γ they part by 2αk, with a linear coefficient α of 0.16 eV Å across [0 0 1] and next to nothing along it. The spins turn the opposite way to k as k goes round the point, in Dresselhaus's pattern. Their component along any one axis makes up at most 50% of their squared length, with each direction of k weighted by its splitting squared.", "Spins at the conduction edge: the band's two branches lie within 1 meV of each other. Near Γ they part by 2αk, with a linear coefficient α of 0.12 eV Å across [0 0 1] and next to nothing along it. The spins turn the opposite way to k as k goes round the point, in Dresselhaus's pattern. Their component along any one axis makes up at most 50% of their squared length, with each direction of k weighted by its splitting squared."]}, "run_times": {"this_property": ["r²SCAN single point, 2 runs (8 atoms): 6 s (36 k-points) and 13 s (147 k-points) on 4 vCPUs (AMD EPYC).", "r²SCAN single point with band energies, 2 runs (8 atoms, 5×5×5 k-mesh): 11 s (bands at 3 k-points) and 27 s (bands at 61 k-points) on 4 vCPUs (AMD EPYC).", "r²SCAN+SOC single point with band energies (8 atoms, 75 k-points, with a search for the band edges): 75 s on 16 vCPUs (AMD EPYC).", "Together these used 24 vCPU-minutes."]}}